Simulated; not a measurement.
{"formula": "Y2(CN2)3", "space_group": "C2/m", "property": "core-level shift in X-ray photoemission", "of": {"line": "N 1s", "reference": "TiN, in space group 225"}, "method": {"name": "r²SCAN without spin–orbit coupling, with a core electron taken out of one atom in a supercell of 66 atoms, and the valence electrons relaxed (ΔSCF). Our own script subtracts the reference crystal's result", "program": "VASP 6.6.1, with our DFT code and pydefect 0.10.1 for a charged supercell's images", "known_error": "In our tests on 31 lines of mostly covalent crystals with a gap and no oxygen or halogen, it missed the measured shifts by 0.3 eV on average, usually too high, and by about 0.9 in diamond, AlN and ZnS, while in ionic oxides most shifts were about 1 eV too high."}, "notes": ["The hole leaves the supercell charged. The screening part includes a correction of +0.54 eV for its periodic images, with the electrons' permittivity of 3.2 to 6.1 that our DFT code gives in r²SCAN.", "Counted from the valence band's top, as the known error's measurements of such crystals are too, a shift tells as much of that top as of the atom's charge. Counted from the Fermi level, as most spectra are, the line would lie higher by up to that top's real distance from the conduction band. The top is r²SCAN's, whose error differs between kinds of state, so a small shift between two crystals with unlike tops may be the functional's.", "The sites of N are numbered as the structure lists them, and a value without a site is the mean over its atoms.", "A positive shift is a higher binding energy than the reference's. The initial-state part is from the level's depth in the ground state, and the screening part is positive where the hole is screened less well than in the reference. Satellites, vibrations and surfaces are left out.", "The level's depth is from the crystal's own cell, and the screening part from two runs of the supercell with the same settings, with the hole and without. There the hole's atom is a species of its own, and the others may have softer PAW files.", "The reference was calculated at its measured structure.", "The remaining notes are on the crystal's structure and ground state.", "The gap in r²SCAN is typically 20 to 30% too narrow, by our tests."], "values": {"binding_energy_from_the_valence_band_top_eV": 396.6, "binding_energy_shift_eV": -0.57, "initial_state_part_eV": -2.32, "screening_part_eV": 1.75, "binding_energy_from_the_valence_band_top_by_site_eV": {"N1": 396.37, "N2": 396.7, "N3": 396.73}, "binding_energy_shift_by_site_eV": {"N1": -0.8, "N2": -0.47, "N3": -0.44}, "initial_state_part_by_site_eV": {"N1": -2.51, "N2": -2.21, "N3": -2.24}, "screening_part_by_site_eV": {"N1": 1.71, "N2": 1.74, "N3": 1.8}, "counted_from": "the valence band's top", "reference_counted_from": "the Fermi level"}, "structure": {"cell": {"a": 14.299, "b": 3.779, "c": 5.219, "beta": 95.94}, "sites": [["Y", "4i", 0.1342, 0, 0.5704], ["C", "2a", 0, 0, 0], ["C", "4i", 0.3284, 0, 0.9057], ["N", "4i", 0.0119, 0, 0.2354], ["N", "4i", 0.31, 0, 0.6682], ["N", "4i", 0.3434, 0, 0.1376]], "relaxed_in": "r²SCAN", "starting_structure": "a calculated one from the Materials Cloud three-dimensional crystals database, as copied in the data set Massive Atomic Diversity"}, "ground_state": {"method": "r²SCAN", "program": "our DFT code", "energy_above_hull_meV_per_atom": 0, "magnetic_order": "none"}, "run_times": {"this_property": ["Our DFT code, r²SCAN DFPT permittivity and Born charges with their ground state (11 atoms, 144 k-points, 576-point k-mesh for the field's response in a reduced basis): 84 s on 16 vCPUs (AMD EPYC).", "pydefect, image-charge correction: 2 s on 4 vCPUs (AMD EPYC).", "Its runs, timed or not, include those on its reference."]}}